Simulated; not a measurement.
{"formula": "K3Ta2AsS11", "space_group": "Cc", "property": "the gap and the moments in HISS, a hybrid with two range separations", "method": {"name": "a middle-range hybrid, starting from the crystal as relaxed in r²SCAN", "program": "dft", "run_in": "HISS", "in_general": "HISS has exact exchange only at middle range (Lucero et al., 2012). Spin–orbit coupling and zero-point motion are left out. Allowing for those, in our tests it usually beat HSE06 in main-group semiconductors above 1.5 eV (tetrahedral ones mostly within 0.3), copper and silver halides, and wide-gap ionic crystals, though there it stays too narrow. Narrower gaps were too wide, and transition-metal oxides' by up to 3 eV. The DFT code gives the levels and the moments, and our own scripts find the band edges among them.", "caveats": ["The authors of HISS fitted its three parameters partly to the band gaps of a small set of solids, and this crystal may have been among them."]}, "notes": ["The DFT code calculated the crystal as relaxed in r²SCAN, with no atom moved, in HISS, which has exact exchange only at middle range, on PBE: at most 36%, where two electrons are 0.8 Å apart, and none where they meet or are far apart."], "values": {"band_gap_by_HISS_in_eV": 3.19, "excess_of_the_least_direct_gap_over_the_band_gap_by_HISS_in_eV": 0.08}, "structure": {"cell": {"a": 14.444, "b": 12.679, "c": 9.607, "beta": 99.81}, "sites": [["K", "4a", 0, 0.0661, 0], ["K", "4a", 0.1236, 0.413, 0.7592], ["K", "4a", 0.2455, 0.0709, 0.6598], ["Ta", "4a", 0.1998, 0.23, 0.2801], ["Ta", "4a", 0.3892, 0.2914, 0.098], ["As", "4a", 0.4626, 0.1496, 0.8344], ["S", "4a", 0.0368, 0.1667, 0.6865], ["S", "4a", 0.0974, 0.3024, 0.0721], ["S", "4a", 0.1176, 0.3488, 0.4263], ["S", "4a", 0.1327, 0.0803, 0.3324], ["S", "4a", 0.2048, 0.2047, 0.0263], ["S", "4a", 0.3028, 0.4562, 0.0386], ["S", "4a", 0.3077, 0.4066, 0.2444], ["S", "4a", 0.3315, 0.2506, 0.4795], ["S", "4a", 0.3668, 0.1666, 0.3103], ["S", "4a", 0.4001, 0.3104, 0.844], ["S", "4a", 0.4066, 0.0993, 0.0324]], "relaxed_in": "r²SCAN", "starting_structure": "a measured one from the Crystallography Open Database"}, "notes_on_the_results": {"notes": ["Band gap (HISS): 3.19 eV, indirect, from the zone-boundary point k = (1, 0, 0) to a point near k = (0.86, 0, −0.58). At their nearest, the two edges' k-points lie 0.28 Å⁻¹ apart. The least direct gap is 3.26 eV, at a point near k = (0.2, 0.8, −0.37). r²SCAN's own gap is 2.13 eV, and its least direct gap is 2.21 eV. Here k is in the reciprocal axes of the conventional cell."]}, "run_times": {"this_calculation": ["HISS single point with band energies (34 atoms, 12 k-points, bands at 6 k-points): 4.0 min on 32 vCPUs (AMD EPYC)."]}}